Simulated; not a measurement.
{"formula": "Pb8O5(PO4)2", "space_group": "C2/m", "property": "relaxed structure and formation energy", "method": {"name": "r²SCAN+rVV10", "program": "dft", "known_error": "On layered crystals in our tests, it missed measured formation enthalpies by 0.08 eV per atom and volumes by 1.9% on average. Its competing phases and elements may have used any of our builds. Put on one zero, their energies agreed within 0.13 meV per atom in nine of ten, but about one magnetic run in fifty ended in another state."}, "notes": ["The values with spin–orbit coupling rest on a further run, with no atom moved. All the others leave it out. In our tests on four compounds of Pb, formation energies lay 0.12 eV per atom below measured enthalpies on average without the coupling, and 0.03 below with it.", "The hull is built from a list of measured and predicted phases of these elements, in the same method. Most of those were relaxed by a learned potential and then loosely by DFT, which in a few left the potential's cell as it was.", "Without spin–orbit coupling, which lowers free atoms of Tl, Pb, Bi and Po, the cohesive energy is too high.", "A label such as Pb1 counts that element's sites, in the structure's order.", "The formation energy is relative to fcc Pb, black P (measured enthalpies usually start from red P or else from white P, which lies higher) and O₂ molecules.", "Our list of phases has no other structure of this formula, so none was compared.", "The gap in r²SCAN+rVV10 is typically 20 to 30% too narrow, by our tests.", "With spin–orbit coupling a gap in r²SCAN+rVV10 is usually too narrow, so it needn't be nearer the real one than the gap without."], "caution": "Some of these results are doubtful; see the notes after them.", "structure": {"cell": {"a": 10.632, "b": 10.152, "c": 14.323, "beta": 98.63}, "sites": [["Pb", "4i", 0.0681, 0, 0.2089], ["Pb", "4i", 0.1582, 0, 0.6151], ["Pb", "4i", 0.2441, 0, 0.9889], ["Pb", "4i", 0.4295, 0, 0.8001], ["Pb", "8j", 0.0925, 0.2546, 0.4095], ["Pb", "8j", 0.1899, 0.2414, 0.7969], ["P", "4g", 0, 0.2452, 0], ["P", "4i", 0.3436, 0, 0.4028], ["O", "4i", 0.2004, 0, 0.3614], ["O", "4i", 0.2281, 0, 0.8359], ["O", "4i", 0.3564, 0, 0.5113], ["O", "8j", 0.0289, 0.1425, 0.7094], ["O", "8j", 0.0728, 0.157, 0.9375], ["O", "8j", 0.0961, 0.3314, 0.0646], ["O", "8j", 0.0957, 0.3749, 0.634], ["O", "8j", 0.1919, 0.3564, 0.3069]], "relaxed_in": "r²SCAN+rVV10", "before_relaxation": {"source": "a measured one from the Crystallography Open Database", "space_group": "C2/m", "cell": {"a": 10.643, "b": 10.208, "c": 14.353, "beta": 98.32}, "sites": [["Pb", "4i", 0.0639, 0, 0.2064], ["Pb", "4i", 0.1636, 0, 0.6137], ["Pb", "4i", 0.2436, 0, 0.9889], ["Pb", "4i", 0.4284, 0, 0.8013], ["Pb", "8j", 0.0908, 0.2523, 0.4071], ["Pb", "8j", 0.1894, 0.2431, 0.7955], ["P", "4g", 0, 0.2459, 0], ["P", "4i", 0.3435, 0, 0.4011], ["O", "4i", 0.2013, 0, 0.3577], ["O", "4i", 0.2289, 0, 0.8381], ["O", "4i", 0.3527, 0, 0.5091], ["O", "8j", 0.0291, 0.1444, 0.7112], ["O", "8j", 0.076, 0.1582, 0.94], ["O", "8j", 0.0937, 0.3314, 0.0657], ["O", "8j", 0.0942, 0.3762, 0.6345], ["O", "8j", 0.1923, 0.3568, 0.3078]]}}, "values": {"formation_energy_eV_per_atom": -1.754, "energy_above_hull_meV_per_atom": 0, "cohesive_energy_eV_per_atom": 4.75, "band_gap_eV": 2.46, "gap_is_direct": false, "least_direct_gap_eV": 2.66, "density_g_per_cm3": 8.38, "volume_Å3_per_atom": 16.61, "magnetic_order": "none", "formation_energy_with_spin_orbit_eV_per_atom": -1.662, "band_gap_with_spin_orbit_eV": 2.33, "least_direct_gap_with_spin_orbit_eV": 2.49, "dimensions_of_bonding": 2, "is_polar": false, "nearest_neighbours_Å": {"P–O": 1.54, "Pb–O": 2.17}, "neighbours": {"Pb1 and Pb5": "5 O (3 at 2.19 to 2.41 and 2 at 2.76 to 2.95 Å) [more O from 3.12 Å]", "Pb2": "5 O (2 at 2.32, 2 at 2.52 and 1 at 2.76 Å) [1 more O at 3.14 Å]", "Pb3": "5 O (1 at 2.17, 2 at 2.45 and 2 at 2.61 Å)", "Pb4": "5 O (1 at 2.28, 2 at 2.35 and 2 at 2.63 Å)", "Pb6": "6 O at 2.21 to 2.88 Å", "P1 and P2": "4 O at 1.54 to 1.55 Å", "O1": "1 P at 1.55 Å and 3 Pb (1 at 2.41 and 2 at 2.95 Å)", "O2": "4 Pb (1 at 2.17, 1 at 2.28 and 2 at 2.53 Å)", "O3 and O6": "1 P at 1.54 Å and 3 Pb at 2.61 to 2.88 Å", "O4 and O8": "4 Pb at 2.19 to 2.52 Å", "O5": "1 P at 1.55 Å and 3 Pb (1 at 2.45, 1 at 2.66 and 1 at 2.87 Å)", "O7": "1 P at 1.55 Å and 2 Pb at 2.35 and 2.75 Å"}, "shortest_distances_of_other_pairs_Å": {"Pb–Pb": 3.48}, "lowest_mixture_of_other_formulas": [{"formula": "Pb4O(PO4)2", "space_group": "P2_1/c", "share_of_atoms": 0.652, "formation_energy_eV_per_atom": -2.001, "structure_is_from": "the Materials Project"}, {"formula": "PbO", "space_group": "P4/nmm", "share_of_atoms": 0.348, "formation_energy_eV_per_atom": -1.271, "structure_is_from": "the Materials Project"}], "energy_above_that_mixture_meV_per_atom": -7}, "measured": ["Measured at an unlisted temperature: a = 10.643 Å, b = 10.208 Å, c = 14.353 Å and β = 98.32° (Zeitschrift für Kristallographie 218, 357, 2003; COD 8103819). The relaxed volume is 0.9% smaller. In the measured cell, the relaxed fractional coordinates put every atom within 0.07 Å of its measured place.", "Measured: volume 16.77 Å³/atom (diffraction)."], "notes_on_the_results": {"notes": ["DFT reaches this structure both by itself and after a learned potential has taken the relaxation's first steps. No distortion of lower symmetry was looked for, except any that an order of spins or orbitals brings, so the crystal may be unstable against one.", "Through its 5 to 6 O, each Pb shares faces with 0 to 3 Pb, edges with 1 to 6 Pb, and corners with 0 to 5 Pb (Pb–O–Pb 100 to 151°) and 1 to 4 P. Through its 4 O, P1 shares corners with 12 Pb. Through its 4 O, P2 shares corners with 10 Pb.", "The strongest bonds, judged by their lengths, form layers, and the shortest contact between those is Pb–O at 2.76 Å. The longer bonds between the layers would make it count as three-dimensional if all were about 0.1 Å shorter, so calling it layered says little about how firmly the layers hold.", "The relaxed crystal is itself among the listed phases, one from the Materials Project, and the Materials Project or the COD lists a sample in its space group.", "No moments survive from a start with parallel spins.", "The band gap is indirect, from a point near k = (0, 0.67, 0) to Γ. The least direct gap lies at Γ. Here k is in the reciprocal axes of the conventional cell.", "Its band edges weren't searched for again with spin–orbit coupling, so its gap with that may be too wide."]}, "run_times": {"relaxation_and_ground_state": ["The learned potential PET-MAD, first guess at the structure, which DFT may not use (46 atoms): 13 s on 4 vCPUs (Intel Xeon).", "r²SCAN+rVV10 single point, 3 runs (46 atoms): from 11 s (9 k-points) to 18 s (16 k-points, spin-polarised) on 16 vCPUs (AMD EPYC), summing to 47 s.", "r²SCAN+rVV10 relaxation, 4 runs (46 atoms): from 13 s (9 k-points, 3 steps) to 33 s (16 k-points, 9 steps) on 16 vCPUs (AMD EPYC), summing to 89 s.", "r²SCAN+rVV10 single point with band energies, 2 runs (46 atoms, 16 k-points): 19 s (bands at 14 k-points) and 39 s (bands at 52 k-points) on 16 vCPUs (AMD EPYC).", "r²SCAN+rVV10+SOC single point with band energies (46 atoms, 9 k-points, bands at 12 k-points): 48 s on 16 vCPUs (AMD EPYC).", "Together these used 65 vCPU-minutes."]}}